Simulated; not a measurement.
{"formula": "Na3CePa2Te6", "space_group": "C2/m", "property": "band gap", "method": {"name": "HSE06, without phonons or spin–orbit coupling", "program": "dft", "known_error": "In our tests HSE06 left no gap in two magnets that are measured to have one of about 1 eV or more."}, "notes": ["The calculation keeps the crystal's symmetry, so it could miss a gap that needs orbitals or charges to order, or atoms to pair.", "The remaining notes are on the crystal's structure and ground state.", "Few compounds of Pa have been made, so a missing competing phase is likelier than usual.", "r²SCAN leaves the 4f electron of trivalent Ce at the Fermi level, which can make an insulator a metal. A partly filled 4f shell has several states in r²SCAN, and a calculation can end in one that is up to 0.1 eV per atom above the lowest.", "A partly filled 5f shell has several states in r²SCAN, and a calculation can end in one that is up to 0.1 eV per atom above the lowest, with another gap and another ranking of the magnetic orders. In our tests, r²SCAN's volumes for metals with moments on uranium, plutonium or americium ran from 6% too small to 15% too large.", "The ground state's moments on protactinium are the spins alone, without the orbital moments that spin–orbit coupling brings. The real moments on protactinium, and their order, may be quite different, and in many such metals they vanish.", "DFT can miss strong correlation in the 5f bands of protactinium, so the real states at the Fermi level may be quite different.", "r²SCAN+rVV10 can give a metal moments that are too large, or that the real one lacks, and can choose the wrong order."], "caution": "The crystal's structure or ground state is in some doubt; see the notes after the results.", "values": {"band_gap_eV": 0.0}, "structure": {"cell": {"a": 7.747, "b": 13.247, "c": 7.952, "beta": 108.49}, "sites": [["Na", "2a", 0, 0, 0], ["Na", "4g", 0, 0.335, 0], ["Ce", "2d", 0, 0.5, 0.5], ["Pa", "4h", 0, 0.1649, 0.5], ["Te", "4i", 0.2444, 0, 0.7468], ["Te", "8j", 0.2483, 0.1702, 0.2562]], "relaxed_in": "r²SCAN+rVV10", "starting_structure": "a calculated one from the Alexandria database"}, "ground_state": {"method": "r²SCAN+rVV10", "program": "dft", "energy_above_hull_meV_per_atom": 32, "band_gap_eV": 0.0, "band_gap_with_spin_orbit_eV": 0.0, "magnetic_order": "antiferromagnetic", "kind_of_order_is_decided_in_this_method": false}, "notes_on_the_results": {"notes": ["The remaining notes are on the crystal's structure and ground state.", "The magnetic order is undecided, since the lowest states are too close to rank with confidence.", "Spin–orbit coupling takes the ground state's density of states at the Fermi level from 0.60 to 0.83 per eV per atom. So large a change may come from a sharp peak, and is then unreliable."]}, "run_times": {"this_property": ["HSE06 single point with band energies, 2 runs (24 atoms, 18 k-points, bands at 10 k-points, spin-polarised): 3.3 to 5.4 h each on 32 vCPUs (Intel Xeon).", "PBEsol+U single point, with its SCF unconverged (24 atoms, 4 k-points, spin-polarised): 3.3 min on 4 vCPUs (Intel Xeon).", "PBEsol+U single point, with its SCF unconverged (24 atoms, 4 k-points, spin-polarised): 3.9 min on 16 vCPUs (Intel Xeon).", "PBEsol+U single point (24 atoms, 4 k-points, spin-polarised): 6.5 min on 16 vCPUs (Intel Xeon).", "PBEsol+U single point, 2 runs (24 atoms, 4 k-points, spin-polarised): 77 s to 8.3 min each on 4 vCPUs (Intel Xeon).", "PBEsol+U search for the lowest filling of the orbitals (24 atoms, 4 k-points, spin-polarised, light settings): 16 min on 16 vCPUs (Intel Xeon).", "HSE06 single point with band energies, with its SCF unconverged, 4 runs (24 atoms, 18 k-points, bands at 10 k-points, spin-polarised): 5.9 to 12 min each on 32 vCPUs (Intel Xeon), summing to 36 min.", "Together these used 304 vCPU-hours."]}}